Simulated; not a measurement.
{"formula": "Sr2InZrS5", "space_group": "Cmc2_1", "property": "magnetic ground state among collinear orders", "method": {"name": "r²SCAN", "program": "dft", "known_error": "On insulators without a U in our tests, it told rightly whether a magnet has a net moment or is an antiferromagnet in 124 of 135, missed measured ordered moments by 0.4 μB on average, and gave an order to 9 of 22 that really have none. Its competing phases and elements may have used any of our builds. Put on one zero, their energies agreed within 0.13 meV per atom in nine of ten, but about one magnetic run in fifty ended in another state."}, "notes": ["The moments are spins alone, and a site's is that within a sphere whose radius is about 0.4 of its atom's shortest bond."], "caution": "Some of these results are doubtful; see the notes after them.", "values": {"magnetic_order": "antiferromagnetic", "kind_of_order_is_decided_in_this_method": true, "net_moment_μB_per_formula_unit": 0.0, "site_moments_μB": {"Zr": [0.39, -0.39]}, "list_of_orders": [{"order": "the ground state's order (spins opposed in half of the Zr–Zr pairs at 3.93 Å, 1/4 at 6.68 Å and 1/4 at 8.85 Å)", "energy_meV_per_magnetic_atom": -11.3}, {"order": "spins opposed in none of the Zr–Zr pairs at 3.93 Å, all at 6.68 Å and none at 8.85 Å", "energy_meV_per_magnetic_atom": -2.1}, {"order": "spins opposed in none of the Zr–Zr pairs at 3.93 Å, half at 6.68 Å and none at 8.85 Å", "energy_meV_per_magnetic_atom": -1.4}, {"order": "spins opposed in none of the Zr–Zr pairs at 3.93 Å, all at 6.68 Å and all at 8.85 Å", "energy_meV_per_magnetic_atom": -1.1}, {"order": "parallel spins", "energy_meV_per_magnetic_atom": 0}, {"order": "spins opposed in all of the Zr–Zr pairs at 3.93 Å, half at 6.68 Å and half at 8.85 Å (0.3 μB on Zr)", "energy_meV_per_magnetic_atom": 18.4}]}, "structure": {"cell": {"a": 3.928, "b": 17.223, "c": 12.577}, "sites": [["Sr", "4a", 0, 0.1191, 0], ["Sr", "4a", 0, 0.1411, 0.4079], ["In", "4a", 0, 0.4883, 0.2428], ["Zr", "4a", 0, 0.2147, 0.694], ["S", "4a", 0, 0.0615, 0.6474], ["S", "4a", 0, 0.2853, 0.0547], ["S", "4a", 0, 0.3071, 0.3315], ["S", "4a", 0, 0.3664, 0.6925], ["S", "4a", 0, 0.4935, 0.9319]], "relaxed_in": "r²SCAN", "starting_structure": "a calculated one from the Alexandria database"}, "ground_state": {"method": "r²SCAN", "program": "dft", "energy_above_hull_meV_per_atom": 94}, "notes_on_the_results": {"notes": ["By their coarse meshes of k-points, the list's energies can be several meV off.", "The crystal's relaxation moved far from the starting structure.", "Spins are opposed in half of the Zr–Zr pairs at 3.93 Å. The spins form (111) layers 3.7 Å apart, two up and two down.", "This is the lowest state found from 14 collinear starts. The list's distances and energies, per Zr, are from rougher runs with fewer k-points, on the structure relaxed from parallel spins. With the two compared states relaxed and with the full k-points, this state lies 14.4 meV per Zr below parallel spins. The list leaves out further states, from −0.5 up.", "By our own fit to the orders' energies, the couplings compete. So a non-collinear order, which this search leaves out, may be lower on the undistorted crystal, although this order's distortion can make up for that.", "In its magnetic order, a distortion shifts atoms by up to 0.05 Å, which is averaged out in the structure that is given. Before that averaging, Zr has 6 S at 2.61 to 2.71 Å.", "Calculated moments can open a gap as narrow as this crystal's in one that is really a metal, as r²SCAN's do in TaSe₂, though a real gap may also be wider."]}}